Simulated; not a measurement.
{"property": "adsorption energy", "adsorbate": "SiBr4", "adsorbate_name": "silicon tetrabromide", "adsorbate_formula": "Br4Si", "surface": "bare Rh(111)", "series": ["Adsorption of the compounds SiX4 on bare Rh(111), changing the ligands", "Adsorption of SiBr4 on the close-packed faces of bare metals, changing the metal"], "definition": "The energy of the slab with one adsorbate, less those of the relaxed clean slab and the free adsorbate, so that a negative one means binding. It has no zero-point, thermal or spin–orbit term.", "method": "Plane-wave PAW DFT, with a dipole correction and Gaussian smearing of 0.2 eV, extrapolated to none. r²SCAN+rVV10 relaxed the slabs at a cutoff of 570 eV with a shifted 2×2 mesh, and their energies are single points with a Γ-centred 3×3 mesh. rev-vdW-DF2 and vdW-DF2 each relaxed the lowest structure and its references again, with no search of its own (so a looser form may be lower in it) and with the slab scaled to its own lattice, at 510 eV (570 for vdW-DF2). The free adsorbate is in a box, at Γ with 0.01 eV of smearing. The DFT code's cutoffs are the middle of a smooth edge, and its single points have its search for lower electronic states. The slab's runs have no spin, though r²SCAN+rVV10 would lower the clean one's free energy at this smearing by 0.10 eV by making it magnetic, which is probably an artefact.", "slab": "The slab was cut from the bulk crystal, with 4 atomic layers. The lowest 2 are held at the bulk's places. Its cell has 64 Rh, and one adsorbate on one side, which is 1.01 per nm².", "search": "The learned potential PET-MAD with D3 and another learned potential proposed poses from 208 starts and 48 further moves. DFT took a few steps in 13 trials, and went on to relax 4. The search was for the whole molecule, and didn't look for its reactions, whose products may lie much lower. Starts were put in contact, so a barrier may lie between the gas and a structure here.", "known_errors": "Against 16 measured energies of NH₃ and small organic molecules on Cu, Ag, Au and Pt, r²SCAN+rVV10 failed our check. It missed them by 0.22 eV on average (31% of their mean), always binding too strongly, and changes between like cases by 0.22 eV (42%). The other methods' errors in the energies were 11% in rev-vdW-DF2, 34% in vdW-DF2 and 55% in RPBE (4 cases). None of those adsorbates had Br or Si. Against the RPA on its own structures, on Cu, Ru, Mo and TiN, r²SCAN+rVV10 bound molecules more strongly by 0.42 eV on average (44%, in 38 cases), and atoms and radicals by 0.45 eV (12%, in 17). rev-vdW-DF2 did so by 21% and 13%. In 70 random cases, two searches that were at least as thorough as this one differed by over 0.05 eV in five (by up to 1.2 eV, or about 50%), and in a sixth only one of them found a minimum with the molecule whole. So a lower structure is missed in a few per cent or more. In 25 cases, 1.3 to 2 times the area moved the energy by 0.02 eV on average (1%), and 0.19 at most. On ten metallic faces two more held layers moved CO's and O's energies by 0.06 eV on average (2%), and by 0.13 at most.", "adsorption_energy_eV": {"r²SCAN+rVV10": -1.22, "rev-vdW-DF2": -1.0, "vdW-DF2": -0.6}, "agreement": "The 3 functionals agree on the sign. They span 0.62 eV, or 51% of r²SCAN+rVV10's value.", "lower_product_from_another_start": {"about": "So in r²SCAN+rVV10 the whole adsorbate is at best metastable. The barrier to this wasn't calculated and may be high, and other products may lie lower.", "binding": "It is split into BrSi (bonded to the surface's Rh) and 3 × Br (bonded to the surface's Rh). Within the adsorbate 3 Br–Si bonds opened.", "energy_from_the_same_zero_eV": {"r²SCAN+rVV10": -5.34, "rev-vdW-DF2": -4.77, "vdW-DF2": -3.38}}, "log10_of_the_desorption_rate_per_s": {"about": "Only an estimate, which takes the binding energy for the barrier. Its prefactor of 1e16 per second is assumed, and could be off by two or three powers of ten. Each 0.1 eV of error in the energy is about another, and r²SCAN+rVV10 mostly binds too strongly, so the true rate is probably higher, and may lie outside the range. A reaction may come first.", "150 °C": {"r²SCAN+rVV10": 1, "range_over_the_functionals": [1, 9]}, "300 °C": {"r²SCAN+rVV10": 5, "range_over_the_functionals": [5, 11]}}, "in_r²SCAN+rVV10": {"geometry": {"about": "A bond here is a distance within 0.4 Å of the sum of two covalent radii, or 0.3 Å with H.", "binding": "3 of its Br are each bonded to 1 Rh of the surface.", "bonds_to_the_surface": {"adsorbate Br (which had bonds to 1 Si) to surface Rh": {"ang": [2.64, 2.64, 2.64], "bond_index_ICOBI": [0.18, 0.18, 0.18]}}, "height_of_its_lowest_Br_over_the_outermost_Rh_ang": 2.65, "its_most_changed_bonds_free_and_adsorbed_ang": {"Br–Si": [[2.194, 2.239], [2.194, 2.239], [2.194, 2.239], [2.194, 2.197]]}, "largest_move_in_the_slab_but_for_H_ang": {"Rh": 0.07}, "shortest_distance_to_its_periodic_images_ang": 7.09}, "parts_of_the_energy_eV": {"straining_the_slab": 0.09, "straining_the_adsorbate": 0.06, "joining_the_two_in_those_shapes": -1.37}, "rVV10's_term_within_the_whole_eV": -0.72, "bader_charges_e": {"net_on_the_adsorbate's_atoms": 0.05, "at_its_closest_bonds_before_and_after": {"adsorbate Br (which had bonds to 1 Si)": [-0.68, -0.6], "surface Rh": [-0.06, -0.01]}}, "dipole_of_the_free_adsorbate_debye": 0.01, "work_function_clean_and_covered_eV": [5.23, 4.14], "d_band_centre_of_the_clean_site_from_the_fermi_level_eV": {"Rh": -1.91}, "vibrations": {"about": "Harmonic and unscaled. The slab is fixed but for atoms bonded to the adsorbate (unless 6.5 or more times as heavy as their partner), so some modes are partly the slab's. The zero-point change is with all of it fixed. The adsorbed list has only modes with over 12% of their kinetic energy on the adsorbate. Modes against the surface are rough, and those under 100 cm⁻¹ aren't listed.", "free_per_cm": [489, 486, 486, 244, 134, 134, 134], "adsorbed_per_cm": [472, 419, 418, 195, 122, 112, 111], "change_of_zero_point_energy_on_adsorption_eV": 0.0}, "structure": {"about": "In Å, from the slab's nearest atom, with z along the outward normal.", "cell_ang": [[10.714, 0.0, 0.0], [-5.357, 9.279, 0.0], [0.0, 0.0, 27.0]], "adsorbate": ["Si -1.39 0.80 3.39", "Br -1.39 2.89 2.59", "Br -3.20 -0.25 2.59", "Br 0.42 -0.25 2.59", "Br -1.39 0.80 5.59"], "nearest_atoms_of_the_slab": ["Rh 0.00 0.00 0.00", "Rh -2.74 0.00 0.00", "Rh -1.37 2.37 0.00", "Rh -5.41 0.02 -0.07", "Rh -2.72 4.68 -0.07", "Rh -0.02 4.67 -0.07", "Rh -4.06 -2.32 -0.07", "Rh 1.32 -2.32 -0.07", "Rh 2.67 0.02 -0.07", "Rh -4.08 2.35 -0.07", "Rh -1.37 -2.33 -0.08", "Rh 1.33 2.35 -0.08"]}}, "as_the_other_functionals_relaxed_it": {"rev-vdW-DF2": {"lattice_longer_by_percent": 0.6, "bond_from_its_Br_to_Rh_ang": 2.62}, "vdW-DF2": {"lattice_longer_by_percent": 4.3, "binding": "Its Br is near enough to the surface's Rh for a long or partial bond.", "distance_from_its_Br_to_Rh_ang": 3.31}}, "orbital_levels_from_the_vacuum_eV": {"about": "An empty level within 1.2 eV of the vacuum is left out.", "r²SCAN+rVV10": {"free_adsorbate": {"highest_filled": -7.7, "lowest_empty": -2.33}}}, "runs_below": "They are those on the slab with its adsorbate, and any that ran out of memory. The references' had like inputs, and are left out with their warnings. The first steps were stopped after six on purpose, which the DFT code can call a failure.", "run_times": ["relaxations with a learned potential, and not DFT (69 atoms): 22 s on one shared H100.", "search for poses with the learned potential PET-MAD-S 1.6.0 and D3 (69 atoms): 605 s on 16 vCPUs (Intel Xeon).", "r²SCAN+rVV10 first steps from several poses in the DFT code, 4 runs (69 atoms): 388 to 996 s each on 8 vCPUs (AMD EPYC, Intel Xeon).", "r²SCAN+rVV10 relaxation, 3 runs (69 atoms): 158 to 1,013 s each on 8 vCPUs (AMD EPYC, Intel Xeon).", "r²SCAN+rVV10 forces at displaced structures, for vibrations, in the DFT code (69 atoms): 2,860 s on 8 vCPUs (AMD EPYC).", "r²SCAN+rVV10 single point, 2 runs (69 atoms): 544 to 1,042 s each on 8 vCPUs (Intel Xeon).", "rev-vdW-DF2 relaxation, 2 runs (69 atoms): 87 to 102 s each on 8 vCPUs (AMD EPYC).", "rev-vdW-DF2 single point, 2 runs (69 atoms): 82 to 101 s each on 8 vCPUs (AMD EPYC).", "vdW-DF2 relaxation, 2 runs (69 atoms): 181 to 430 s each on 8 vCPUs (AMD EPYC, Intel Xeon).", "vdW-DF2 single point, 2 runs (69 atoms): 124 to 161 s each on 8 vCPUs (Intel Xeon)."]}